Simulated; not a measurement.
{"formula": "TmCo4B", "space_group": "P6/mmm", "property": "optical response and colour of a metal", "method": {"name": "r²SCAN", "program": "our DFT code", "known_error": "In our tests on 21 metals, its reflectance near 633 nm missed the measured one by 4 percentage points in the median, but by 19 to 28 in copper, TiN and AuAl₂, and in an earlier test by 38 in VN."}, "notes": ["The spectrum is that of independent particles, without local fields or spin–orbit coupling. The free electrons' damping isn't calculated, but taken as 0.1 eV. The transitions between bands are smeared by 0.1 eV, and their lifetimes, which would smooth peaks and dips, are left out.", "A reflectance is a flat surface's at normal incidence, and the colour is that of its mirror reflection in daylight. They and ε are means over polarisations. The film is free-standing and has that mean ε, and the sunlight is AM1.5G. The sphere is far smaller than the wavelength, and a value for a range is a mean over photon energy.", "These are the figures of the magnetic order that is given, and can change much with that order. The plasma energy and colour can be far off if the moments are false. Its magnetic order, with its orbitals, has less symmetry than the structure, and so adds to any difference between polarisations. Domains, or warmth, would average that part out. The 4f electrons of Tm are held in the core, so every transition from or to them is missing.", "The lowest plasmon is taken as the first energy at which ε₁ rises through zero with an ε₂ under 2, or under 5 if that zero is sharp. The strongest peak of energy loss can lie far higher. Over 8 eV ε₁ often grazes zero, so the plasmon can be many eV wide, and another zero could have counted. Its energy hasn't been tested against measurement.", "The remaining notes are on the crystal's structure and ground state.", "Tm is calculated as trivalent, with its 4f electrons held in the core, so their moment and levels are left out. Its PAW file is pslibrary's, regenerated with an added f projector that was set by agreement with VASP.", "r²SCAN puts the magnetic metals Cr, Fe and Co too low in energy beside many of their compounds, so one that has been made can seem unstable, most of all where that element is among its competing phases.", "r²SCAN can give a metal moments that are too large, or that the real one lacks, and can choose the wrong order."], "caution": "The crystal's structure or ground state is in some doubt; see the notes after the results.", "structure": {"cell": {"a": 4.97, "c": 6.744}, "sites": [["Tm", "1a", 0, 0, 0], ["Tm", "1b", 0, 0, 0.5], ["Co", "2c", "1/3", "2/3", 0], ["Co", "6i", 0.5, 0, 0.2856], ["B", "2d", "1/3", "2/3", 0.5]], "relaxed_in": "r²SCAN", "starting_structure": "a calculated one from the Materials Project"}, "values": {"unscreened_plasma_energy_of_free_electrons_eV": 3.41, "least_unscreened_plasma_energy_over_polarisations_eV": 2.87, "polarisation_of_plasmon_and_onset": "along c", "lowest_plasmon_eV": 16.08, "interband_onset_eV": null, "reflectance_percent": {"450 nm": 53, "550 nm": 58, "633 nm": 62, "650 nm": 62}, "permittivity_at_633_nm": {"ε1": -6.0, "ε2": 24}, "interband_ε2": {"0.5 eV": 71, "0.75 eV": 57, "1 eV": 50, "1.25 eV": 38, "1.5 eV": 31, "2 eV": 23, "3 eV": 14, "5 eV": 6.8}, "plasmonic_quality_−ε1/ε2_at_633_nm": 0.25, "colour_CIELAB": {"L*": 81, "a*": 1, "b*": 5, "C*": 5}, "sunlight_absorbed_by_an_opaque_piece_percent": 38, "daylight_through_a_10_nm_film_percent": 22, "width_of_hyperbolic_range_eV": 0.0, "absorption_of_a_small_sphere_in_water_um2_per_um3": {"400 to 700 nm": 15, "700 to 1350 nm": 4.1}, "mean_interband_ε2_from_800_to_2500_nm": 48}, "ground_state": {"method": "r²SCAN", "program": "our DFT code", "energy_above_hull_meV_per_atom": 46, "magnetic_order_without_4f_moments": "ferromagnetic", "kind_of_order_is_decided_in_this_method": false}, "notes_on_the_results": {"notes": ["The free electrons' plasma energy is 3.41 eV (2.9 across c and 4.2 along c). The plasmon is given for light polarised along c, where the crystal conducts best. That polarisation's ε₁ first rises through zero at 2.77 eV, but with an ε₂ of 15 that is too damped to count as a plasmon. The lowest zero that is sharp, or has little loss, is the plasmon at 16.08 eV.", "For light polarised along c, the ε₂ of the transitions between bands is already over 1 at 0.3 eV, the lowest energy that is looked at, so no onset is given. A clear window, in which it stays under 1 just above the plasmon, is looked for only where the plasmon lies under 5 eV.", "At 633 nm, depending on the polarisation, the reflectance runs from 60 to 63%, a contrast of 3 points.", "The absorption of a small sphere of it in water has no strong, clear peak between 0.5 and 5 eV, but rises to 69 μm² per μm³ by 5 eV. The sphere's plasmon needs ε₁ near −3.5 and a small ε₂.", "From 0.36 eV to 1.00 eV, ε₁ is negative for one polarisation and positive for another, and that is the widest of several such stretches. But to count as hyperbolic it has to be larger in size than ε₂ in both, and no such range is 0.05 eV wide. Within that stretch it comes nearest at 0.68 eV, where ε is 11 + 61i across c and −23 + 61i along c.", "The remaining notes are on the crystal's structure and ground state.", "The magnetic order is undecided, since no other order was obtained on this structure.", "A distortion to a lower symmetry strains the crystal by up to 1.3% and shifts atoms by up to 0.04 Å, which is averaged out in the structure that is given."]}, "run_times": {"this_property": ["Our DFT code, r²SCAN single point with independent-particle optics (12 atoms, 800 k-points, 97 empty bands, spin-polarised): 30 min on 16 vCPUs (AMD EPYC)."]}}